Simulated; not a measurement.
{"formula": "Ag2Bi2Al2S3Cl8", "space_group": "P-62c", "property": "refractive index and optical absorption", "method": {"name": "r²SCAN+rVV10 by independent particles, moved to HSE06's gap, without excitons, local fields, phonons or spin–orbit coupling", "program": "dft", "known_error": "In our tests on 54 crystals with direct gaps over 1.2 eV, it missed the refractive index measured below the gap by 3% on average, while Abbe numbers were about a quarter too high, and absorption near the edge was often only half the measured."}, "notes": ["Local fields would lower the index and the absorption most for light polarised perpendicular to its layers. In our tests on four layered semiconductors, that index less the one within the layers was 0.2 to 0.6 too high, so a large birefringence may be half the real one, and a small one many times too small or of the wrong sign. If p, d or f levels of Bi form a band edge, spin–orbit coupling mixes them, which can brighten a weak or forbidden transition, though not one that parity forbids, and can shrink the spread between polarisations.", "The onsets share the error of HSE06's gap. In our tests on 56 compounds of Tl, Pb or Bi, HSE06 without spin–orbit coupling missed the measured gap by 0.5 eV on average, and was usually too wide.", "The remaining notes are on the crystal's structure and ground state.", "r²SCAN+rVV10 puts Cu's and Ag's filled d levels too high, so such a compound's gap is typically 1 to 2 eV too narrow, and can close.", "With spin–orbit coupling a gap in r²SCAN+rVV10 is usually too narrow, so it needn't be nearer the real one than the gap without."], "caution": "Some of these results are doubtful; see the notes after them.", "values": {"refractive_index_at_long_wavelengths": 2.1, "electronic_permittivity": 4.41, "refractive_index_at_589_nm": 2.21, "refractive_index_at_589_nm_by_polarisation": {"across c": 2.25, "along c": 2.12}, "birefringence_at_long_wavelengths": 0.081, "birefringence_at_589_nm": 0.129, "abbe_number": 12, "onset_of_direct_absorption_at_1_per_μm_eV": 3.14, "onset_above_band_gap_eV": 0.32, "onset_of_direct_absorption_at_10_per_μm_eV": 3.38, "direct_absorption_at_589_nm_per_μm": 0, "efficiency_of_an_ideal_solar_cell_0.5_μm_thick_by_direct_absorption_percent": 3.0}, "structure": {"cell": {"a": 6.892, "c": 22.016}, "sites": [["Ag", "2b", 0, 0, 0.25], ["Ag", "2c", "1/3", "2/3", 0.25], ["Bi", "4f", "1/3", "2/3", 0.6709], ["Al", "4f", "1/3", "2/3", 0.0802], ["S", "6h", 0.3794, 0.0475, 0.25], ["Cl", "4f", "1/3", "2/3", 0.5157], ["Cl", "12i", 0.099, 0.7592, 0.1165]], "relaxed_in": "r²SCAN+rVV10", "starting_structure": "a calculated one from the Materials Project"}, "ground_state": {"method": "r²SCAN+rVV10", "program": "dft", "energy_above_hull_meV_per_atom": 6, "magnetic_order": "none"}, "notes_on_the_results": {"notes": ["Every transition is moved up by 0.68 eV, which makes the least direct gap 2.82 eV, as in HSE06. That is also its band gap.", "The transition across r²SCAN+rVV10's least direct gap, at Γ, is forbidden or nearly so: its Kane energy 2|p|²/m is under 0.01 eV. The first transition at that point whose mean Kane energy is 1 eV or more lies 0.31 eV higher.", "Direct absorption that is under 1 per μm, but can still matter in a thick piece, begins at the least direct gap of 2.82 eV.", "Some polarisation reaches 1 per μm at 3.13 eV, and at 3.93 eV all of them do, a spread of 0.80 eV. By axis, it is first reached at 3.13 eV across c and 3.93 eV along c.", "Up to 10 eV, the mean ε₂, smoothed by 0.1 eV, has peaks of 2.8 at 3.6 eV and 8.8 at 5.6 eV.", "Sunlight (AM1.5G) offers 3.0 mA/cm² above the band gap of 2.82 eV, of which a film 500 nm thick on a mirror, with no reflection at its front, absorbs 1.3. With only the radiative loss of a perfect absorber with that gap, a film's efficiency would be 3.0%.", "Spin–orbit coupling, which is left out, narrows the least direct gap by 0.75 eV, and may move the onsets by as much. The absorption at 589 nm could then be much stronger. The Abbe number would be lower, with the edge so near to blue light. A solar cell's efficiency could be far from this one.", "The remaining notes are on the crystal's structure and ground state.", "The ground state's band edges weren't searched for again with spin–orbit coupling, so its gap with that may be too wide."]}, "run_times": {"this_property": ["HSE06 single point with band energies (34 atoms, 16 k-points, bands at 4 k-points): 62 s on 32 vCPUs (AMD EPYC).", "r²SCAN+rVV10 single point with independent-particle optics (34 atoms, 32 k-points, 310 bands, k·p interpolation between the k-points): 73 s on 16 vCPUs (AMD EPYC).", "r²SCAN+rVV10 single point with independent-particle optics (34 atoms, 32 k-points, 1 k-point for the optics, 60 empty bands): 46 s on 16 vCPUs (AMD EPYC).", "Together these used 65 vCPU-minutes."]}}